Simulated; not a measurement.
{"formula": "Pa2IBr8", "space_group": "C2/m", "property": "refractive index and optical absorption", "method": {"name": "r²SCAN+rVV10 by independent particles, moved to HSE06's gap, without excitons, local fields, phonons or spin–orbit coupling", "program": "dft", "known_error": "We have no test on magnets, and in our tests on 54 other crystals with direct gaps over 1.2 eV, it missed the refractive index measured below the gap by 3% on average."}, "notes": ["Spin–orbit coupling, which is left out, splits a partly filled f shell, and may change the gap and this spectrum markedly.", "The onsets share the error of HSE06's gap. We have no test on such magnets, and in our tests on four magnetic dioxides of actinides HSE06 missed the measured gap by 0.3 eV on average.", "Coordinates of k are in the reciprocal axes of the conventional cell.", "The remaining notes are on the crystal's structure and ground state.", "Few compounds of Pa have been made, so a missing competing phase is likelier than usual.", "A partly filled 5f shell has several states in r²SCAN, and a calculation can end in one that is up to 0.1 eV per atom above the lowest, with another gap and another ranking of the magnetic orders.", "r²SCAN puts the filled 5f levels of protactinium too high and the empty ones too low, so the real gap may be much wider than r²SCAN's, as it was by 1.5 to 2 eV in our tests of three dioxides.", "r²SCAN+rVV10 can choose the wrong magnetic order, or give one to a crystal that really has none."], "caution": "Some of these results are doubtful; see the notes after them.", "structure": {"cell": {"a": 7.856, "b": 12.035, "c": 9.558, "beta": 99.05}, "sites": [["Pa", "4i", 0.1316, 0, 0.711], ["I", "2a", 0, 0, 0], ["Br", "4i", 0.2191, 0, 0.4347], ["Br", "4i", 0.4653, 0, 0.812], ["Br", "8j", 0.119, 0.2212, 0.7076]], "relaxed_in": "r²SCAN+rVV10", "starting_structure": "a calculated one from the Alexandria database"}, "values": {"refractive_index_at_long_wavelengths": 2.26, "electronic_permittivity": 5.1, "refractive_index_at_589_nm": 2.01, "refractive_index_at_589_nm_by_polarisation": {"at 31° from c": 1.81, "at 22° from a": 2.05, "along b": 2.16}, "birefringence_at_long_wavelengths": 0.728, "birefringence_at_589_nm": 0.357, "abbe_number": null, "onset_of_direct_absorption_at_1_per_μm_eV": 0.82, "onset_above_band_gap_eV": 0.0, "onset_of_direct_absorption_at_10_per_μm_eV": 0.84, "direct_absorption_at_589_nm_per_μm": 0.18, "efficiency_of_an_ideal_solar_cell_0.5_μm_thick_by_direct_absorption_percent": 11.4}, "ground_state": {"method": "r²SCAN+rVV10", "program": "dft", "energy_above_hull_meV_per_atom": 80, "magnetic_order": "ferromagnetic", "kind_of_order_is_decided_in_this_method": false}, "notes_on_the_results": {"notes": ["Every transition is moved up by 0.41 eV, which makes the least direct gap 0.82 eV, as in HSE06. That is also its band gap.", "The transition across r²SCAN+rVV10's least direct gap, at the zone-boundary point k = (0, 1, 0.5), is weak: its Kane energy 2|p|²/m is 0.11 eV, as a mean over polarisations. No transition at that point up to 3.0 eV higher has a mean Kane energy of 1 eV. But absorption is strong just above that gap, so the transition across the least direct gap doesn't describe the edge.", "Some polarisation reaches 1 per μm at 0.82 eV, but from 1.69 to 2.76 eV none does, and only at 3.05 eV do they all. The first polarisation lies at 23° from c and the last along b, 90° apart. In between, the strongest absorption falls back to 0.00 per μm, at 2.46 eV.", "Up to 8 eV, the mean ε₂, smoothed by 0.1 eV, has peaks of 5.2 at 0.9 eV, 0.42 at 1.5 eV, 2.5 at 3.5 eV and 5.2 at 6.0 eV.", "Light of 589 nm lies above the direct gap, so the index there is the real part of a complex one, which we haven't tested and which can change fast with the wavelength. The mean index rises by 0.1932 from 656 to 486 nm, for an Abbe number of 5.2, which doesn't count, since the crystal absorbs at or near those wavelengths.", "Sunlight (AM1.5G) offers 53.2 mA/cm² above the band gap of 0.82 eV, of which a film 500 nm thick on a mirror, with no reflection at its front, absorbs 24.0. With only the radiative loss of a perfect absorber with that gap, a film's efficiency would be 11.4%.", "In a magnet one shift for all transitions is crude, and those within an ion's own shell, which colour many such crystals, are missing. Local fields would lower the index and the absorption most for light polarised perpendicular to its chains. With Pa, spin–orbit coupling could lower the edge by anything from almost nothing to about 1.2 eV, and no value from this spectrum is corrected for that. If p, d or f levels of Pa and I form a band edge, spin–orbit coupling mixes them, which can brighten a weak or forbidden transition, though not one that parity forbids, and can shrink the spread between polarisations. r²SCAN+rVV10 misplaces the f levels of Pa, so the transitions from or to them are unreliable.", "A weaker band lies below the main absorption, and the onset at 1 per μm may be either's.", "The remaining notes are on the crystal's structure and ground state.", "The crystal's relaxation moved far from the starting structure.", "The ground state's moments on protactinium are the spins alone, without the orbital moments that spin–orbit coupling brings. The real moments on protactinium, and their order, may be quite different, or they may vanish.", "The magnetic order is undecided, since the lowest states are too close to rank with confidence."]}, "run_times": {"this_property": ["HSE06 single point with band energies, 2 runs (11 atoms, 18 k-points, bands at 4 k-points, spin-polarised): 4.3 to 10 min each on 16 vCPUs (Intel Xeon).", "PBEsol+U single point, 2 runs (11 atoms, 8 k-points, spin-polarised): 42 to 63 s each on 4 vCPUs (Intel Xeon).", "PBEsol+U search for the lowest filling of the orbitals (11 atoms, 8 k-points, spin-polarised, light settings): 86 s on 4 vCPUs (Intel Xeon).", "r²SCAN+rVV10 single point with independent-particle optics, 2 runs (11 atoms, 96 k-points, spin-polarised): 59 s (1 k-point for the optics, 40 empty bands) and 6.1 min (99 empty bands, k·p interpolation between the k-points) on 16 vCPUs.", "Together these used 6.0 vCPU-hours."]}}